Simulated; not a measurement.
{"formula": "KNa2P3O9", "space_group": "P-1", "property": "point defect", "of": {"defect": "Ca on Na's site", "site": ["Na", "2i", 0.2274, 0.9273, 0.8294]}, "method": {"name": "r²SCAN supercell at one k-point, searched from several starting structures in PBEsol, corrected for its size, and set against HSE06's band edges", "program": "VASP 6.6.1, with our DFT code for the band edges and the permittivity, and pydefect 0.10.1 for the correction"}, "notes": ["Charges from +1 to −1 were calculated, in a supercell of 90 atoms whose images lie 10.8 Å apart. There, at one mean-value k-point, away from Γ, VASP relaxed twelve defect structures with PBEsol, and then, with r²SCAN, the best at each charge that the defect held. A relaxation stops, often at its first step in the second functional, once it is predicted to gain under 4 meV more in the first or 8 meV in the second, and that gain is counted. One that runs out of steps may have up to 50 meV left. The size correction (after Kumagai and Oba) uses a static permittivity of 5.4 to 6.7 by axis. Of two sites it is on the one that is lowest at a charge of +1, by 0.22 eV in PBEsol. Its other charges were started only there, and on another site its levels may differ.", "This Ca has its usual valence at a charge of +1, so at −1 the last electrons may be trapped on the host's atoms beside it. Only the nearest neighbours are listed, so longer bonds may be left out. HSE06 often makes so wide a gap too narrow, by a few tenths of an eV or, in the widest, by over 2 eV, so levels may lie further from one edge or both than is given, and one just inside the true gap may be missed. The edges' error also passes into the formation energies of charged states, and of those with a shallow or localised carrier.", "The remaining notes are on the crystal's structure and ground state.", "The gap in r²SCAN is typically 20 to 30% too narrow, by our tests."], "caution": "Some of these results are doubtful; see the notes after them.", "values": {"host_band_gap_eV": 7.16, "stable_charges": [1, -1], "transition_levels": [{"charges": "+1/-1", "above_valence_band_eV": 4.68, "below_conduction_band_eV": 2.48}], "formation_energy_with_fermi_level_at_valence_band_top_eV": {"+1": -3.54, "-1": 5.82}, "formation_energy_with_fermi_level_in_mid_gap_eV": 0.04, "growth_for_these_energies": {"favours_the_defect": "most", "chemical_potentials_from_elements_at_0_K_eV": {"Ca": -5.09, "Na": -2.23}, "in_equilibrium_with": ["elemental P", "solid NaPO₃ from the Materials Project", "solid KNaP₂O₆ (structure by analogy)", "solid K₂CaP₂O₇ from the Materials Project", "solid Na₂CaP₄O₁₂ from the Materials Project"]}}, "structure": {"cell": {"a": 6.728, "b": 6.878, "c": 9.449, "alpha": 86.91, "beta": 70.04, "gamma": 75.55}, "sites": [["K", "2i", 0.1588, 0.4648, 0.1628], ["Na", "2i", 0.2274, 0.9273, 0.8294], ["Na", "2i", 0.2851, 0.2166, 0.4869], ["P", "2i", 0.237, 0.7448, 0.4763], ["P", "2i", 0.2931, 0.9547, 0.1942], ["P", "2i", 0.3746, 0.3877, 0.7811], ["O", "2i", 0.0623, 0.6496, 0.5671], ["O", "2i", 0.1492, 0.8723, 0.3503], ["O", "2i", 0.1576, 0.0042, 0.0963], ["O", "2i", 0.248, 0.2659, 0.7386], ["O", "2i", 0.2583, 0.5785, 0.8697], ["O", "2i", 0.3326, 0.867, 0.548], ["O", "2i", 0.3943, 0.1067, 0.2294], ["O", "2i", 0.4317, 0.5682, 0.3662], ["O", "2i", 0.479, 0.7483, 0.1264]], "relaxed_in": "r²SCAN", "starting_structure": "a measured one from the Crystallography Open Database"}, "ground_state": {"method": "r²SCAN", "program": "our DFT code", "energy_above_hull_meV_per_atom": 1, "magnetic_order": "none"}, "notes_on_the_results": {"notes": ["Aligned by the mean electrostatic potential, HSE06's valence-band top lies 0.84 eV below r²SCAN's, and its conduction-band bottom 0.29 eV above r²SCAN's, whose gap is 6.02 eV with the supercell's settings. Unless it is said below, a deep level stays put while those edges move, so its depth changes by that edge's shift.", "The level (+1/−1) takes more than one electron at once (negative U), and there the charge 0 lies 0.16 eV higher with its electron self-trapped (and its self-interaction taken out).", "At a charge of +1, it has 6 O at 2.32 to 2.42 Å, where Na had 6 O at 2.36 to 2.54 Å. At a charge of −1, it has 6 O at 2.31 to 2.39 Å, where Na had 6 O at 2.36 to 2.54 Å, and 2 P atoms have moved 0.9 Å off their sites.", "These energies put the crystal 1 meV per atom above its competing phases of other formulas, which is within the functional's error, so it is taken as level with them, which narrows the chemical potentials' range or fixes them.", "The following capture's numbers are only for information, and aren't settled, since one of its two states is never stable. At a charge of 0 the defect can capture a hole from the valence-band top, which frees 4.83 eV. The atoms then move, by 5.5 amu^½ Å in mass-weighted distance, and give 3.58 eV to phonons, so the emission peaks at 1.25 eV. Of that relaxation, 0.41 eV is the correction for the cell's size, mostly for the ions' polarisation beyond it. The motion and its forces are only those within the cell. By the forces that set off that motion, the phonons' mean energy is 45 meV, and so the Huang–Rhys factor is 80. That makes the band 0.94 eV wide at half its height in the cold, and 1.13 eV at 300 K. The two states' parabolas cross 0.11 eV up, which is the classical barrier to capture without light. Any error in HSE06's gap passes into these energies. This capture is at the level (+1/0), 4.83 eV above the valence-band top and 2.32 eV below the conduction-band bottom. That isn't among the levels above, since the state at a charge of 0 misses being stable by 0.16 eV where it comes nearest. In that state the electron traps itself. 32% of its orbital is on one P, with 59% in all on four O nearby. The P's 4 bonds to O, of 1.47 to 1.63 Å, lengthen by between 0.03 and 0.79 Å. The P moves 0.22 Å relative to those neighbours.", "At a charge of −1 the extra electrons spread widely from each of the search's usual starting structures that settled in PBEsol, whose conduction band lies too low. So four distorted starting structures were relaxed again at a k-point where that band lies 0.85 eV higher. The lowest structure that kept those electrons localised was relaxed in r²SCAN at the usual k-point, and kept them there too.", "With the Fermi level at the valence-band top, the formation energy is 1.30 eV at a charge of 0. By these runs that charge is never stable.", "O₂ is taken as no richer than at 1000 K and 1 bar, and all else is at 0 K. With the Fermi level less than 3.54 eV above the valence-band top, or less than 1.34 eV below the conduction-band bottom, its energy is below zero, so it would form until it had pushed the Fermi level back."], "on_the_method": {"known_error": "Twenty donors' levels were 0.15 eV from measured ones on average, but the seven deeper than 0.1 eV were 0.4 off and the worst 1.4; formation energies were 0.5 eV off for Schottky and Frenkel pairs, nearly all in halides, and a like calculation of neutral oxygen vacancies was 0.8 eV off."}}, "run_times": {"this_property": ["Our DFT code, r²SCAN single point (30 atoms, 24 k-points): 23 s on 4 vCPUs (AMD EPYC).", "Our DFT code, HSE06 single point with band energies (30 atoms, 18 k-points, bands at 3 k-points): 2.1 min on 16 vCPUs (AMD EPYC).", "Our DFT code, r²SCAN single point with band energies (30 atoms, 60 k-points, bands at 4 k-points): 13 s on 16 vCPUs (AMD EPYC).", "Our DFT code, r²SCAN DFPT Γ-point phonons, permittivity and Born charges with their ground state (30 atoms, 24 k-points, further k-points of its own for the field's response): 87 s on 16 vCPUs (AMD EPYC).", "pydefect, finite-size charge corrections, 19 runs: 2 to 3 s each on 4 vCPUs, summing to 47 s.", "Its runs, timed or not, include those on the perfect crystal, and any on an element, but not those behind its hull of competing phases."]}}